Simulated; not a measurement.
{"material": "A free film of brookite (Pbca) TiO2 with (210) faces, 6 layers of cations thick, at its crystal's own lattice, bare", "series": ["A free film of brookite (Pbca) TiO2 with (210) faces, at its crystal's own lattice, bare. What changes is the thickness."], "method": "Plane-wave PAW DFT in VASP 6.6.1, with static nuclei and a 600 eV cutoff, on a neutral periodic film of Ti48O96 with 14 Å of vacuum and a dipole correction. It was cut from the crystal's r²SCAN+rVV10 structure (indexed on a cell of 9.167, 5.441 and 5.123 Å at 90.0°, 90.0° and 90.0°), with a face of 5.123 × 14.229 Å at 90.0°. Energies are on a 2×1 k-mesh that is shifted off Γ. Levels are on a 2×2 one with Γ, which can miss a band's edge, and so are HSE06's energies, as differences from r²SCAN+rVV10's. One-shot HSE06 is HSE06's energy and levels on r²SCAN+rVV10's orbitals, without self-consistency. There is no vibrational energy, substrate or electrode. The learned potential PET-MAD, with an electrostatic term of ours, relaxed 624 arrangements of a face on 2 cuts of the crystal, with the inside held, and then 27 whole films. With its steps, r²SCAN+rVV10 relaxed 1 structure. No larger cell was searched, and no other phase unless the film fell into it. Every atom was free, with no symmetry. The other functionals' values are single points on that structure and on its crystal's. By our own marks, a film keeps its phase if at most a twentieth of its middle layers' bonds break, as few are new, and as vectors they lie within 0.35 Å of the crystal's on average. A bond that moves by over 1.2 Å counts as broken.", "known_errors": ["r²SCAN+rVV10's bare surface energies, as means over Wulff shapes, against 17 measured on oxides, nearly all by calorimetry on powders: 28% off on average (our mark is 25%), and 7 are too large in size; the changes between them are 79% off (mark 50%), and 37 of 49 go the right way. This missed our marks. The measurements disagree too: monoclinic ZrO2 has 3.45 J/m² by its heat of solution (Radha et al., 2009), and 1.93 by that of adsorbing water (Drazin and Castro, 2015).", "r²SCAN+rVV10's shifts of the outer atoms, against 18 from diffraction on TiO2, Al2O3, MgO and ZnO: 64% off on average (our mark is 40%), and 12 are too large in size; 16 of 18 have the right sign. This missed our marks.", "The crystals' ionisation energies in HSE06, one-shot or self-consistent, against 9 from photoemission on oxides and GaN: 7% off on average (our mark is 10%), and 3 are too large in size; the changes between them are 71% off (mark 50%), and 24 of 27 go the right way. This missed our marks.", "A search with twice the effort, from another seed, found a lower form, by over 0.02 J/m², in 0 of 40 bare films that keep their phase. The largest gain was 0.00 J/m², or 0% of their mean surface energy.", "The records give the forms so found, but a film with no such start may have missed as much.", "In PBEsol, Quantum ESPRESSO's energies for each area differ from VASP's by 1.1% on average, in 82 of our bare films.", "On average over the 83 of our bare TiO2 films that had both, one-shot HSE06 differs from self-consistent HSE06 by 1.2% in the energy for each area, -0.04 eV (-0.4%) in the ionisation energy and +0.40 eV (+10.1%) in the gap.", "All these functionals put the anatase, brookite and α-PbO₂-type crystals under rutile, but calorimetry has the first two 27 and 7 meV per cation over it (Ranade et al., 2002), so comparisons of TiO2's phases are biased against rutile."], "thickness_at_the_crystal's_density_nm": 2.1, "r²SCAN+rVV10_phase": "Of the 120 bonds that its middle has as cut, it has broken 0, and it has made 0 new. As vectors they lie 0.06 Å from the crystal's. The coordination there is 5.8. So it keeps its phase.", "energies": {"about": "The film's energy over that of its crystal, for the area of its two faces, so it's their mean.", "surface_energy_J_per_m2": {"r²SCAN+rVV10": 1.128, "r²SCAN": 0.925, "PBEsol": 0.809, "LDA": 0.984, "one-shot HSE06": 0.788, "spread_as_percent_of_the_main_value": 30}, "the_compound's_usual_phase": "rutile (P4₂/mnm)", "the_film's_energy_over_that_phase's_crystal_meV_per_cation": {"r²SCAN+rVV10": 198.0, "r²SCAN": 146.6, "PBEsol": 111.4, "LDA": 155.0, "one-shot HSE06": 106.7}, "its_own_crystal's_part_of_that_meV_per_cation": {"r²SCAN+rVV10": -15.8, "r²SCAN": -28.7, "PBEsol": -41.9, "LDA": -31.7, "one-shot HSE06": -42.7}}, "r²SCAN+rVV10_stress": {"about": "The film's stress beyond its crystal's, as the mean of its two faces. It's positive where a face would shrink, and x is along the cell's first axis.", "surface_stress_N_per_m": {"xx": -2.84, "yy": 0.13, "xy": 0.0}}, "levels_eV": {"the_top's_vacuum_over_the_bottom's": {"r²SCAN+rVV10": 0.02, "r²SCAN": 0.02, "PBEsol": 0.02, "LDA": 0.02}, "about_the_edges": "Against the vacuum beside each face. The film's own edges are its last filled and first empty levels, wherever in the film they lie. The crystal's edges are those of the bulk, placed by the mean potential at the middle layers' cations, so they leave out surface states and confinement.", "the_film's_own_edges": {"r²SCAN+rVV10": {"top": {"ionisation_energy": 7.52, "electron_affinity": 4.88}, "bottom": {"ionisation_energy": 7.5, "electron_affinity": 4.87}, "gap": 2.63}, "one-shot HSE06": {"top": {"ionisation_energy": 8.21, "electron_affinity": 4.05}, "bottom": {"ionisation_energy": 8.19, "electron_affinity": 4.03}, "gap": 4.16}}, "the_crystal's_edges": {"r²SCAN+rVV10": {"top": {"ionisation_energy": 7.54, "electron_affinity": 4.82}, "bottom": {"ionisation_energy": 7.52, "electron_affinity": 4.8}, "gap": 2.72}, "one-shot HSE06": {"top": {"ionisation_energy": 8.23, "electron_affinity": 4.0}, "bottom": {"ionisation_energy": 8.21, "electron_affinity": 3.98}, "gap": 4.23}}}, "r²SCAN+rVV10_structure": {"about": "Coordinations are Hoppe's effective ones, with their weighted bond lengths. An anion's charge is Bader's, with its hydrogens'. A face's anions are those down to 1.2 Å under its outer layer of cations.", "space_group_within_0.05_A": "P2_1/c", "its_cut_leaves_two_like_faces": true, "the_crystal": {"coordination": 5.8, "bond_A": 1.943, "bader_charge_e": 2.35, "anions": ["16 O on 3 cations at 1.96 Å, -1.18 e"]}, "layers_of_cations_from_the_top": {"coordination": [5.1, 5.8, 5.8, 5.8, 5.8, 5.1], "bond_A": [1.914, 1.942, 1.943, 1.943, 1.942, 1.914], "bader_charge_e": [2.3, 2.35, 2.35, 2.35, 2.35, 2.3]}, "spacings_between_them_A": [3.5, 3.487, 3.488, 3.487, 3.5], "their_changes_from_the_crystal's_percent": [-0.2, -0.5, -0.5, -0.5, -0.2], "each_face's_anions_and_any_foreign_ones_inside": {"top": ["4 O on 2 cations at 1.83 Å, -1.03 e", "10 O on 3 cations at 1.95 Å, -1.19 e"], "bottom": ["4 O on 2 cations at 1.83 Å, -1.03 e", "10 O on 3 cations at 1.95 Å, -1.19 e"]}, "cell_A": [[5.123, 0.0, 0.0], [0.0, 14.229, 0.0], [0.0, 0.0, 33.8]], "fractional_positions": {"O": "0.0529 0.3512 0.7933; 0.4467 0.8512 0.7933; 0.6623 0.6065 0.7917; 0.8374 0.1066 0.7917; 0.1784 0.6701 0.7761; 0.3212 0.1701 0.7761; 0.9692 0.9259 0.7711; 0.5304 0.4259 0.7711; 0.4656 0.0099 0.7514; 0.0340 0.5099 0.7514; 0.8128 0.7664 0.7472; 0.6869 0.2664 0.7472; 0.1816 0.3228 0.7229; 0.3180 0.8228 0.7229; 0.5349 0.5889 0.7213; 0.9647 0.0889 0.7213; 0.0351 0.6415 0.6916; 0.4645 0.1415 0.6916; 0.6858 0.9044 0.6900; 0.8138 0.4044 0.6900; 0.3111 0.4655 0.6687; 0.1884 0.9655 0.6687; 0.9658 0.2217 0.6625; 0.5338 0.7217 0.6625; 0.4587 0.3031 0.6474; 0.0408 0.8031 0.6474; 0.6834 0.5606 0.6418; 0.8161 0.0606 0.6418; 0.1816 0.6190 0.6203; 0.3179 0.1190 0.6203; 0.9603 0.3849 0.6187; 0.5393 0.8849 0.6187; 0.4627 0.4342 0.5881; 0.0368 0.9342 0.5881; 0.6844 0.1992 0.5861; 0.8152 0.6992 0.5861; 0.3150 0.7585 0.5652; 0.1845 0.2586 0.5652; 0.9637 0.5155 0.5591; 0.5359 0.0155 0.5591; 0.4618 0.5965 0.5442; 0.0377 0.0966 0.5442; 0.8150 0.3539 0.5382; 0.6845 0.8539 0.5382; 0.1839 0.9128 0.5173; 0.3156 0.4128 0.5173; 0.9632 0.6782 0.5154; 0.5363 0.1782 0.5154; 0.4632 0.7270 0.4846; 0.0362 0.2270 0.4846; 0.8156 0.9924 0.4827; 0.6839 0.4924 0.4827; 0.3149 0.0514 0.4618; 0.1845 0.5514 0.4618; 0.9618 0.8087 0.4558; 0.5376 0.3087 0.4558; 0.4636 0.8897 0.4409; 0.0359 0.3897 0.4409; 0.6844 0.1467 0.4348; 0.8150 0.6467 0.4348; 0.1843 0.2060 0.4139; 0.3151 0.7060 0.4139; 0.9627 0.9711 0.4119; 0.5368 0.4711 0.4119; 0.4603 0.0203 0.3814; 0.0391 0.5203 0.3813; 0.8178 0.2861 0.3797; 0.6816 0.7861 0.3797; 0.3160 0.3446 0.3583; 0.1834 0.8446 0.3583; 0.9587 0.1021 0.3526; 0.5407 0.6021 0.3526; 0.0337 0.6834 0.3375; 0.4657 0.1834 0.3375; 0.8111 0.9397 0.3313; 0.6883 0.4397 0.3313; 0.3137 0.0007 0.3100; 0.1856 0.5007 0.3100; 0.9643 0.2636 0.3084; 0.5350 0.7636 0.3084; 0.4645 0.3162 0.2787; 0.0348 0.8163 0.2787; 0.6815 0.0823 0.2771; 0.8179 0.5823 0.2771; 0.1867 0.1387 0.2528; 0.3126 0.6387 0.2528; 0.9654 0.3952 0.2486; 0.5339 0.8952 0.2486; 0.4690 0.4792 0.2289; 0.0303 0.9792 0.2289; 0.6783 0.7350 0.2239; 0.8210 0.2350 0.2239; 0.3371 0.2986 0.2083; 0.1621 0.7986 0.2083; 0.5528 0.0539 0.2067; 0.9465 0.5539 0.2067", "Ti": "0.1622 0.8043 0.7690; 0.3374 0.3042 0.7690; 0.3862 0.5545 0.7674; 0.1134 0.0545 0.7674; 0.8636 0.3901 0.7490; 0.6359 0.8901 0.7490; 0.8613 0.6363 0.7478; 0.6383 0.1363 0.7478; 0.3456 0.5973 0.6691; 0.1540 0.0973 0.6691; 0.3733 0.8448 0.6672; 0.1263 0.3448 0.6672; 0.8606 0.6850 0.6415; 0.6389 0.1850 0.6415; 0.6378 0.4322 0.6413; 0.8617 0.9322 0.6413; 0.1444 0.3887 0.5674; 0.3551 0.8886 0.5674; 0.1335 0.6354 0.5652; 0.3660 0.1354 0.5652; 0.8638 0.9774 0.5377; 0.6357 0.4773 0.5376; 0.6393 0.7252 0.5361; 0.8603 0.2252 0.5361; 0.1393 0.6800 0.4639; 0.3602 0.1800 0.4639; 0.1357 0.9279 0.4624; 0.3638 0.4279 0.4623; 0.8660 0.2699 0.4348; 0.6335 0.7699 0.4348; 0.6443 0.0166 0.4326; 0.8551 0.5166 0.4326; 0.1378 0.9730 0.3587; 0.3615 0.4730 0.3587; 0.3605 0.7202 0.3585; 0.1388 0.2201 0.3585; 0.8731 0.5604 0.3328; 0.6263 0.0604 0.3328; 0.6538 0.3079 0.3309; 0.8455 0.8078 0.3309; 0.1381 0.2689 0.2522; 0.3612 0.7688 0.2522; 0.3636 0.0150 0.2510; 0.1358 0.5150 0.2510; 0.8861 0.8507 0.2326; 0.6132 0.3506 0.2326; 0.6620 0.6009 0.2310; 0.8374 0.1009 0.2310"}}, "run_times": ["a crystal's r²SCAN+rVV10 relaxation in VASP, with steps from PET-MAD (24 atoms): 976 s on 16 vCPUs (Intel Xeon).", "a search of the faces with the learned potential PET-MAD, 3 runs (144 atoms): 179 to 434 s each on 16 vCPUs (AMD EPYC, Intel Xeon).", "a film's r²SCAN+rVV10 relaxation in VASP, with steps from PET-MAD, 2 runs (144 atoms): 1,449 to 4,270 s each on 32 vCPUs (AMD EPYC).", "relaxations with the learned potential PET-MAD (144 atoms): 31 s on 8 vCPUs (AMD EPYC).", "a film's single points in VASP, in r²SCAN+rVV10, r²SCAN, PBEsol and the LDA, with Bader's charges by critic2 (144 atoms): 7,083 s on 32 vCPUs (AMD EPYC).", "a film's one-shot HSE06 single point in VASP, after one in r²SCAN+rVV10 (144 atoms): 8,858 s on 32 vCPUs (AMD EPYC).", "a crystal's single points in VASP, in r²SCAN+rVV10, r²SCAN, PBEsol and the LDA, with Bader's charges by critic2, 2 runs (24 atoms): 640 to 696 s each on 16 vCPUs (AMD EPYC).", "a crystal's one-shot HSE06 single point in VASP, after one in r²SCAN+rVV10, 2 runs (24 atoms): 318 to 1,116 s each on 16 vCPUs (AMD EPYC, Intel Xeon).", "a crystal's r²SCAN+rVV10 relaxation in VASP, with steps from PET-MAD (6 atoms): 218 s on 8 vCPUs (AMD EPYC).", "a crystal's single points in VASP, in r²SCAN+rVV10, r²SCAN, PBEsol and the LDA, with Bader's charges by critic2 (6 atoms): 170 s on 8 vCPUs (AMD EPYC).", "a crystal's one-shot HSE06 single point in VASP, after one in r²SCAN+rVV10 (6 atoms): 351 s on 8 vCPUs (AMD EPYC)."]}